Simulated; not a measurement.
{"formula": "AlP", "space_group": "F-43m", "property": "point defect", "of": {"defect": "Ti on Al's site"}, "method": {"name": "HSE06 supercell at one k-point, with the atoms relaxed from where r²SCAN left them after a search in PBEsol, and corrected for its size, with r²SCAN's changes of energy in a larger supercell of 128 atoms", "program": "VASP 6.6.1, with our DFT code for the band gap and the permittivities, and pydefect 0.10.1 for the correction", "known_error": "Twenty donors' levels were 0.13 eV from measured ones on average, but the eight deeper than 0.1 eV were 0.3 off and the worst 1.2; those tests had no larger supercell and no relaxation in the hybrid."}, "notes": ["Where Ti has a partly filled d or f shell, its levels are less sure, since its starting structures and spins are r²SCAN's, and a hybrid too can misplace such a shell.", "Each charge's spin was chosen in PBEsol, at a k-point that splits degenerate levels, so a higher one may be the true one. Only the nearest neighbours are listed, so longer bonds may be left out.", "The remaining notes are on the crystal's structure and ground state.", "The gap in r²SCAN is typically 20 to 30% too narrow, by our tests."], "values": {"host_band_gap_eV": 2.29, "stable_charges": [1, 0, -1], "transition_levels": [{"charges": "+1/0", "above_valence_band_eV": 1.03, "below_conduction_band_eV": 1.26}, {"charges": "0/-1", "above_valence_band_eV": 2.14, "below_conduction_band_eV": 0.15}], "capture_of_a_carrier": {"charge_before": 1, "captures": "electron", "zero_phonon_line_eV": 1.26, "relaxation_energy_eV": 0.21, "mean_phonon_energy_meV": 48, "huang_rhys_factor": 4.4, "classical_barrier_to_nonradiative_capture_eV": 1.29, "emission_peak_if_radiative_eV": 1.04, "emission_width_at_300_K_eV": 0.28}}, "structure": {"cell": {"a": 5.479}, "sites": [["Al", "4a", 0, 0, 0], ["P", "4c", 0.25, 0.25, 0.25]], "relaxed_in": "r²SCAN", "starting_structure": "a measured one from the Crystallography Open Database"}, "ground_state": {"method": "r²SCAN", "program": "our DFT code", "energy_above_hull_meV_per_atom": 0, "magnetic_order": "none"}, "notes_on_the_results": {"notes": ["Charges from +1 to −3 were calculated, in a supercell of 54 atoms whose images lie 11.6 Å apart. There, at one mean-value k-point, away from Γ, VASP relaxed 16 defect structures with PBEsol, and then, with r²SCAN, the best at each charge that the defect held. A relaxation stops, often at its first step in the second functional, once it is predicted to gain under 4 meV more in the first or 8 meV in the second, and that gain is counted. One that runs out of steps may have up to 50 meV left. The size correction (after Kumagai and Oba) uses a static permittivity of 9.5.", "VASP then relaxed the perfect cell and five of the defect's structures in HSE06, on the same lattice. The perfect cell's atoms hardly moved. The valence-band top is the perfect cell's highest level, moved by r²SCAN's step from its k-point to the true top, and the gap of 2.3 eV is HSE06's by our DFT code.", "With r²SCAN, VASP also relaxed the states that are stable or nearly so in a larger supercell, of 128 atoms whose images lie 15.5 Å apart, and corrected them likewise. That changed their energies by +0.02 eV at +1, +0.01 eV at 0 and −0.02 eV at −1. HSE06 wasn't run in that cell, and its energies at those charges are given the same changes.", "As the Fermi level rises through the gap, the defect's charge goes from +1 to 0, then −1. (+1/0) lies 1.03 eV above the valence-band top and 1.26 eV below the conduction-band bottom. (0/−1) lies 2.14 eV above the valence-band top and 0.15 eV below the conduction-band bottom.", "Counting from the valence-band top, the study from r²SCAN's energies, in the same gap, has (+1/0) at 1.34 eV; (0/−1) at 2.21 eV.", "At a charge of +1, it has 4 P at 2.39 Å, where Al had 4 P at 2.37 Å. At a charge of 0, with one unpaired electron and 89% of the atoms' spin on one Ti, it has 4 P at 2.43 Å, where Al had 4 P at 2.37 Å. At a charge of −1, with two unpaired electrons and 90% of the atoms' spin on one Ti, it has 4 P at 2.45 to 2.47 Å, where Al had 4 P at 2.37 Å.", "The defect's own relaxation in HSE06 gained 0.01 eV at +1, 0.00 eV at 0, 0.01 eV at −1, 0.01 eV at −2 and 0.06 eV at −3.", "At a charge of +1 the defect can capture an electron from the conduction-band bottom, which frees 1.26 eV. The atoms then move, by 0.9 amu^½ Å in mass-weighted distance, and give 0.21 eV to phonons, so the emission peaks at 1.04 eV. Of that relaxation, 0.06 eV is the correction for the cell's size, mostly for the ions' polarisation beyond it. The motion and its forces are only those within the cell. By the forces that set off that motion, the phonons' mean energy is 48 meV, and so the Huang–Rhys factor is 4.4. That makes the band 0.24 eV wide at half its height in the cold, and 0.28 eV at 300 K. The two states' parabolas cross 1.3 eV up, which is the classical barrier to capture without light. Any error in HSE06's gap passes into these energies. Stiff modes rule the phonons' mean energy, so the Huang–Rhys factor is a lower bound. In our one test, HSE06 put the emission of C in GaN 0.6 eV too low."]}, "run_times": {"this_property": ["Our DFT code, r²SCAN single point (2 atoms, 6×6×6 k-mesh): 3 s on 4 vCPUs (Intel Xeon).", "Our DFT code, HSE06 single point with band energies (2 atoms, 6×6×6 k-mesh, bands at 2 k-points): 7 s on 16 vCPUs (Intel Xeon).", "Our DFT code, r²SCAN single point with band energies (2 atoms, 432 k-points, bands at 4 k-points): 3 s on 4 vCPUs (Intel Xeon).", "Our DFT code, r²SCAN DFPT Γ-point phonons, permittivity and Born charges with their ground state (2 atoms, 6×6×6 k-mesh, 6×6×6 k-mesh for the density and further k-points of its own for the field's response): 7 s on 4 vCPUs (Intel Xeon).", "pydefect, finite-size charge corrections, 25 runs: 2 to 3 s each on 4 vCPUs, summing to 54 s.", "Its runs, timed or not, include those on the perfect crystal, and the semilocal search for the defect's structures."]}}